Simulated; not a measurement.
{"formula": "ZnGeF4", "space_group": "P-1", "property": "lattice thermal conductivity", "of": {"temperature_K": 600}, "method": {"name": "the phonons' Boltzmann equation with three-phonon, four-phonon and isotope scattering, and wave-like tunnelling between branches, on forces from r²SCAN+rVV10", "program": "The DFT code, phono3py 4.13 and FourPhonon 1.3, with our own scripts for the force constants", "known_error": "In our tests near 300 K, some in PBEsol, crystals that were too anharmonic for this method or had imaginary modes came out at 0.3 to 4 times the measured value."}, "notes": ["The crystal is taken as perfectly ordered, and any mixing of its elements on one kind of site, as in a solid solution, would usually lower the conductivity, and greatly if their masses differ widely.", "An element's sites are numbered in the order in which the structure lists them.", "Wavevectors q are in the reciprocal axes of the conventional cell.", "The remaining notes are on the crystal's structure and ground state.", "The gap of a halide in r²SCAN+rVV10 is typically 25 to 35% too narrow, by our tests."], "caution": "Some of these results are doubtful; see the notes after them.", "structure": {"cell": {"a": 4.993, "b": 5.14, "c": 7.16, "alpha": 68.87, "beta": 66.49, "gamma": 85.5}, "sites": [["Zn", "1a", 0, 0, 0], ["Zn", "1e", 0.5, 0.5, 0], ["Ge", "2i", 0.2126, 0.7075, 0.5902], ["F", "2i", -0.0219, 1.0226, 0.287], ["F", "2i", 0.1668, 0.4464, 0.3099], ["F", "2i", 0.2179, 0.4126, 0.8584], ["F", "2i", 0.3863, 0.8674, 0.9058]], "relaxed_in": "r²SCAN+rVV10", "starting_structure": "a calculated one from the Alexandria database"}, "values": {"conductivity_W_per_m_K": null}, "ground_state": {"method": "r²SCAN+rVV10", "program": "dft", "energy_above_hull_meV_per_atom": 76, "magnetic_order": "none"}, "notes_on_the_results": {"notes": ["The conductivity isn't settled, since at 600 K the calculated widths of its phonons are on average 17.4% of their frequencies, counting none as over 100%, and we trust this perturbation theory only up to 8%. The fitted force constants give no imaginary phonon.", "Much of the heat would pass by tunnelling between modes, which this method overestimates in a crystal of weakly bound layers, chains or molecules. The solution itself came to 1.06 W/(m K), as a mean over directions. That and the figures below may be far off, and count as no values. In our tests, crystals that were too anharmonic mostly came out at 0.4 to 0.9 times their measured conductivities, but CuI at 4 times. The force constants were fitted to the forces in 142 randomly displaced supercells, with Born charges found by perturbation theory with r²SCAN.", "By direction, the solution came to 1.10 W/(m K) along a, 1.20 along b and 0.94 along c, and its principal values are 0.85, 1.03 and 1.31. The lowest lies 15° from the normal to a and b. The lowest isn't settled, since much of it is tunnelling between modes, which this method overestimates across weakly bound layers or chains.", "The heat capacity is 3.05 MJ/(m³ K). In displacements as large as classical thermal motion's, the cubic forces are 30% of the harmonic ones. The strongest bonds set that figure, which says little of a loosely held atom. Over all the modes, most of which carry little heat, the phonons' widths are on average 17.4% of their frequencies. Four-phonon collisions make 25% of the scattering of those that carry the heat.", "Half of the heat is carried by phonons below 46 cm⁻¹, and nine tenths below 340, in a spectrum that reaches 599. Half is carried by free paths of over 2.9 nm, in modes that hold 1.1% of the heat capacity. Half is carried by phonons that are faster than 2.0 km/s, and half by those that live longer than 1.4 ps. These medians follow whichever modes still carry the heat, so more scattering can raise them.", "By frequency, in steps of 50 cm⁻¹ from zero, the shares of the heat are 56, 19, 5, 3, 2, 2, 2, 2 and 2%, with 5% above 450. By branch, counted from the lowest at each wavevector, the first 6 carry 21, 24, 24, 2, 2 and 2%, and the other 30 together 25%.", "These are the 8 modes with the largest shares of the heat on this mesh of 693 wavevectors, each with its number of equivalent wavevectors, its frequency, speed and lifetime, and their joint share: branch 3 at q = (0, 1/9, 0), ×2, 30 cm⁻¹, 4.0 km/s, 4.9 ps, 2.4%; branch 3 at q = (0, 1/9, 1/7), ×2, 36 cm⁻¹, 4.0 km/s, 4.6 ps, 2.3%; branch 3 at q = (1/11, 0, −4/77), ×2, 30 cm⁻¹, 3.9 km/s, 5.2 ps, 2.2%; branch 3 at q = (1/11, 0, 1/11), ×2, 25 cm⁻¹, 4.2 km/s, 4.3 ps, 1.9%; branch 2 at q = (0, 1/9, 0), ×2, 19 cm⁻¹, 2.5 km/s, 10 ps, 1.9%; branch 2 at q = (0, 0, 1/7), ×2, 19 cm⁻¹, 2.5 km/s, 8.9 ps, 1.6%; branch 3 at q = (−1/11, 1/9, 4/77), ×2, 46 cm⁻¹, 4.0 km/s, 3.2 ps, 1.4%; branch 3 at q = (0, 0, 1/7), ×2, 22 cm⁻¹, 2.9 km/s, 5.2 ps, 1.2%. The modes nearest Γ also stand for the longer waves that the mesh misses, so their shares, and those of the lowest frequencies, depend on the mesh. The four-phonon rates are sampled at random, so the lifetime and share of a mode that is scattered mostly that way can be far off.", "It would be 16% higher without four-phonon scattering, the same with one isotope of each element, and the same by relaxation times. Tunnelling between modes gives 55% of it, or 0.59 W/(m K), which is left out of the shares of the heat above. Our own correction for the longest sound waves, which phono3py's mesh samples poorly, gives 6% of the conductivity. In grains of 100 nm, whose walls scatter every phonon, it is 1.03 W/(m K), or 97% as much. That includes 0.59 W/(m K) of tunnelling, which was calculated again with the walls' scattering added to the modes' widths. Of the heat in those grains, tunnelling aside, half is carried below 48 cm⁻¹ and nine tenths below 356, and the lowest three branches carry 67%. Tunnelling isn't calculated again for the mean values without four-phonon scattering and with one isotope of each element, but is held at 0.59 W/(m K).", "By the fitted force constants, the lowest optical mode at Γ is 77 cm⁻¹, with 53% of its kinetic energy on F (34% on F4 and 10% on F1), 36% on Ge and 10% on Zn; and the lowest mode of the waves that double the cell, at q = (0, 0, 1/2), is 40 cm⁻¹, with 44% of its kinetic energy on F (18% on F4 and 12% on F1), 42% on Zn (25% on Zn2 and 17% on Zn1) and 13% on Ge. Under 40 cm⁻¹ the fit can be off by tens of cm⁻¹, and can hide a weak instability. A mode can be low because its atoms are heavy, so these shares needn't show which atom is held most loosely.", "At 600 K its phonons are strongly damped. Heat then also shifts their frequencies, which is left out, and can change the value by a third or more.", "A separate calculation of its harmonic spectrum, by frozen waves, found no imaginary mode at its own wavevectors."]}, "run_times": {"this_property": ["Drawing of randomly displaced supercells: 2 s on 4 vCPUs (AMD EPYC).", "r²SCAN+rVV10 single point, 116 runs: from 4 s (60 atoms, 6 k-points) to 14 s (60 atoms, 12 k-points) on 16 vCPUs (AMD EPYC), summing to 15 min.", "r²SCAN+rVV10 single point, 30 runs: from 10 s (36 atoms, 6 k-points) to 15 s (60 atoms, 3 k-points) on 4 vCPUs (AMD EPYC), summing to 6.5 min.", "r²SCAN DFPT permittivity and Born charges with their ground state (12 atoms, 72 k-points, further k-points of its own for the field's response): 15 s on 16 vCPUs (AMD EPYC).", "phono3py and FourPhonon, phonon Boltzmann transport with three-phonon scattering and randomly sampled four-phonon processes, after a fit of force constants to given forces (12 atoms, 693 three-phonon q-points): 11 min on 16 vCPUs (AMD EPYC).", "Together these used 7.3 vCPU-hours."]}}